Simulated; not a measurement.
{"material": "amorphous Al₀.₅Si₀.₅N₁.₁₇ on monolayer MoTe₂", "family": "amorphous insulators on monolayer channels", "design": {"channel": "MoTe2", "host": "Al", "guest": "Si", "share": 0.5, "nitrogen": 1}, "what": "one cell of amorphous Al₀.₅Si₀.₅N₁.₁₇", "formula": "Al30N70Si30", "method": "Quenched from the melt with the learned potential PET-MAD, which also gave the vibrations, and relaxed with its cell in r²SCAN (our DFT code). The gap with vibrations is from one snapshot, so its difference from the gap at rest is noisy. A gap is at Γ. It passes over one filled level for every 20 anions, and up to as many empty ones that are spread over fewer than ten atoms. The optical permittivity is from r²SCAN in VASP.", "check_against_measurements": {"summary": "This method failed its check, against 20 barriers for holes by photoemission on MoS₂ and WS₂ of one or more layers. A change of insulator was 1.31 eV off (root mean square), where 0.5 was allowed and predicting no change gives 1.28. The values were 1.0 eV off, and the worst, one each of TiO₂ and ZnO, 2.5 eV. Three changes of channel on silica were 0.95 eV off, against 0.57. Six conduction edges by internal photoemission were from 0.4 eV too low to 1.4 eV too high. These figures are from before hydrogen was tethered to the anions in the melt. The channel's gap, which the barrier for electrons subtracts, is unchecked, as are the density, the permittivity and the bonds.", "properties": {}}, "caveats": ["By our own rule, a cell is partly crystallised if its cations' strongest Bragg peak is over half a perfect crystal's. Glassy ones have 0.15 to 0.4 of it, and some lie between.", "The hybrid's gaps of these glasses can miss those of real films by about 2 eV either way. Silica's is 9.9 eV against a measured 8.9 (Afanas'ev and Stesmans, 2000)."], "quench_ps": 13.8, "partly_crystallised": false, "density_g_cm3": 2.659, "optical_permittivity_zz": 3.781, "gap_ev": {"r2scan": 2.968, "hse06": 3.803, "dielectric_dependent_pbe0": 4.664, "dielectric_dependent_pbe0_with_vibrations": 4.451}, "cations": {"Al": {"anions_around": 3.9, "median_bond_angstrom": 1.879}, "Si": {"anions_around": 3.9, "median_bond_angstrom": 1.74}}, "largest_force_left_ev_angstrom": 0.039, "structure_from_learned_potential": {"lattice_angstrom": [[11.829, 0.0, 0.0], [0.0, 11.829, 0.0], [0.0, 0.0, 11.829]], "sites_fractional": [["Si", 0.1722, 0.5445, 0.3471], ["N", 0.4354, 0.5015, 0.1498], ["N", 0.3643, 0.036, 0.855], ["N", 0.9173, 0.9975, 0.5892], ["Al", 0.9642, 0.2868, 0.6245], ["N", 0.2149, 0.4017, 0.3542], ["N", 0.8821, 0.8039, 0.9899], ["Si", 0.9975, 0.0081, 0.2257], ["N", 0.7053, 0.9503, 0.0688], ["Al", 0.7591, 0.9183, 0.212], ["Si", 0.5306, 0.3391, 0.4001], ["Si", 0.2974, 0.5131, 0.1274], ["Si", 0.2521, 0.3164, 0.2494], ["Al", 0.5671, 0.6489, 0.616], ["Al", 0.1665, 0.9017, 0.0957], ["Al", 0.9482, 0.496, 0.0398], ["N", 0.8144, 0.4785, 0.9756], ["N", 0.8902, 0.9959, 0.8188], ["Al", 0.7954, 0.3257, 0.4453], ["Al", 0.6042, 0.7095, 0.1892], ["N", 0.2151, 0.5969, 0.7689], ["N", 0.2377, 0.6106, 0.2276], ["N", 0.4342, 0.301, 0.9637], ["N", 0.0336, 0.567, 0.3499], ["Al", 0.3986, 0.0989, 0.7261], ["Si", 0.591, 0.9582, 0.3488], ["N", 0.6838, 0.011, 0.6665], ["Si", 0.6892, 0.5315, 0.384], ["N", 0.8011, 0.2512, 0.2795], ["N", 0.133, 0.0217, 0.7029], ["N", 0.6591, 0.3955, 0.438], ["Al", 0.664, 0.204, 0.7736], ["N", 0.6623, 0.3263, 0.081], ["N", 0.4553, 0.2492, 0.4872], ["Si", 0.1748, 0.1132, 0.5951], ["Al", 0.3384, 0.7556, 0.2714], ["N", 0.4782, 0.7069, 0.8842], ["Si", 0.5618, 0.9347, 0.607], ["N", 0.9118, 0.8864, 0.2051], ["N", 0.2186, 0.3786, 0.8659], ["Al", 0.1645, 0.7489, 0.7469], ["Si", 0.8054, 0.1186, 0.3479], ["N", 0.0565, 0.1805, 0.5424], ["N", 0.1068, 0.971, 0.9638], ["N", 0.4534, 0.4744, 0.8019], ["N", 0.2821, 0.1946, 0.657], ["Al", 0.2268, 0.0658, 0.3156], ["N", 0.0511, 0.4863, 0.9292], ["Si", 0.5424, 0.5715, 0.8604], ["N", 0.2546, 0.7981, 0.6217], ["N", 0.6705, 0.0865, 0.8834], ["N", 0.2408, 0.3826, 0.1239], ["Si", 0.6212, 0.0493, 0.015], ["N", 0.5037, 0.0924, 0.0783], ["Si", 0.5871, 0.7543, 0.3983], ["N", 0.1397, 0.9761, 0.2305], ["Si", 0.0626, 0.3537, 0.8651], ["Al", 0.0913, 0.1269, 0.0149], ["N", 0.6456, 0.3349, 0.8453], ["N", 0.8951, 0.6266, 0.1424], ["Al", 0.9098, 0.1517, 0.8352], ["Al", 0.4604, 0.1414, 0.2236], ["Si", 0.1842, 0.5257, 0.8888], ["N", 0.0596, 0.3437, 0.7228], ["N", 0.452, 0.46, 0.384], ["N", 0.8104, 0.1612, 0.4885], ["N", 0.4687, 0.0306, 0.3332], ["Al", 0.9429, 0.5097, 0.4596], ["Al", 0.5154, 0.4, 0.0619], ["N", 0.9572, 0.4143, 0.175], ["N", 0.6943, 0.8509, 0.8567], ["Al", 0.9825, 0.8818, 0.9033], ["Si", 0.4006, 0.2806, 0.615], ["N", 0.9886, 0.1287, 0.1391], ["Si", 0.5945, 0.7624, 0.8052], ["N", 0.4102, 0.6446, 0.6144], ["Si", 0.0023, 0.9513, 0.7026], ["Si", 0.7009, 0.4021, 0.9571], ["N", 0.7064, 0.0323, 0.3059], ["Al", 0.3838, 0.1242, 0.9783], ["Al", 0.2772, 0.3075, 0.9904], ["Al", 0.3796, 0.7745, 0.7289], ["N", 0.322, 0.8051, 0.4158], ["N", 0.6748, 0.7214, 0.0578], ["N", 0.5872, 0.8807, 0.4743], ["N", 0.9069, 0.3851, 0.5284], ["Si", 0.7374, 0.9785, 0.8075], ["N", 0.0286, 0.8242, 0.7626], ["N", 0.8284, 0.5282, 0.3609], ["N", 0.6369, 0.5549, 0.247], ["Al", 0.3003, 0.9132, 0.5247], ["Si", 0.9614, 0.0921, 0.4875], ["N", 0.491, 0.2369, 0.7262], ["Al", 0.3461, 0.5329, 0.7051], ["Si", 0.3043, 0.7017, 0.5194], ["N", 0.5521, 0.2642, 0.2742], ["N", 0.2406, 0.1641, 0.0196], ["Si", 0.4916, 0.5442, 0.2744], ["Si", 0.4984, 0.3406, 0.837], ["N", 0.5303, 0.8242, 0.6917], ["Si", 0.6762, 0.2859, 0.2113], ["N", 0.5988, 0.5089, 0.9797], ["N", 0.6313, 0.6295, 0.7575], ["N", 0.2721, 0.8167, 0.8457], ["N", 0.0064, 0.2315, 0.9213], ["N", 0.309, 0.1888, 0.2678], ["N", 0.2551, 0.5966, 0.0079], ["N", 0.4786, 0.6919, 0.2924], ["N", 0.6369, 0.6417, 0.4729], ["Al", 0.2218, 0.9699, 0.8458], ["Al", 0.3468, 0.7451, 0.9608], ["Al", 0.9339, 0.2652, 0.1824], ["N", 0.2404, 0.5863, 0.466], ["Si", 0.9394, 0.7682, 0.1177], ["N", 0.3003, 0.7986, 0.1129], ["N", 0.3225, 0.4034, 0.6171], ["Si", 0.1956, 0.6911, 0.1108], ["N", 0.2458, 0.053, 0.4729], ["N", 0.4383, 0.0132, 0.594], ["N", 0.9424, 0.0664, 0.3496], ["N", 0.8229, 0.1962, 0.7107], ["N", 0.081, 0.7651, 0.0973], ["Al", 0.7385, 0.5832, 0.0606], ["Al", 0.3189, 0.4516, 0.466], ["N", 0.6441, 0.8281, 0.2813], ["Si", 0.9265, 0.5342, 0.2529], ["Al", 0.2108, 0.3331, 0.711], ["Si", 0.7995, 0.0854, 0.6155], ["Al", 0.4103, 0.1009, 0.4609], ["Si", 0.7414, 0.829, 0.9937]]}, "structure_after_r2scan": {"lattice_angstrom": [[11.765, -0.018, 0.076], [-0.018, 11.801, -0.022], [0.076, -0.022, 11.844]], "sites_fractional": [["Si", 0.172, 0.5454, 0.3477], ["N", 0.4349, 0.4964, 0.1507], ["N", 0.3667, 0.0368, 0.8548], ["N", 0.9185, 0.9961, 0.5888], ["Al", 0.9617, 0.287, 0.6249], ["N", 0.2147, 0.4026, 0.3538], ["N", 0.8834, 0.8035, 0.9899], ["Si", 0.9979, 0.0079, 0.226], ["N", 0.7072, 0.9525, 0.0671], ["Al", 0.7586, 0.9199, 0.2104], ["Si", 0.5296, 0.3387, 0.3988], ["Si", 0.2972, 0.5119, 0.1275], ["Si", 0.2496, 0.3162, 0.2482], ["Al", 0.5683, 0.6519, 0.6158], ["Al", 0.1673, 0.9018, 0.0951], ["Al", 0.9475, 0.497, 0.042], ["N", 0.8151, 0.4788, 0.9765], ["N", 0.8911, 0.9962, 0.8183], ["Al", 0.7959, 0.3272, 0.4442], ["Al", 0.6026, 0.7107, 0.1887], ["N", 0.2147, 0.5961, 0.7698], ["N", 0.2381, 0.6112, 0.2275], ["N", 0.4339, 0.2992, 0.9627], ["N", 0.0335, 0.5697, 0.3502], ["Al", 0.3987, 0.0997, 0.7256], ["Si", 0.59, 0.9598, 0.348], ["N", 0.6833, 0.0109, 0.6677], ["Si", 0.688, 0.5328, 0.3828], ["N", 0.8017, 0.2526, 0.2807], ["N", 0.1321, 0.0231, 0.7043], ["N", 0.6587, 0.3954, 0.4344], ["Al", 0.6658, 0.2041, 0.7725], ["N", 0.6642, 0.3235, 0.0801], ["N", 0.4557, 0.2483, 0.4871], ["Si", 0.1744, 0.1131, 0.5955], ["Al", 0.3378, 0.7562, 0.2711], ["N", 0.4796, 0.7061, 0.8851], ["Si", 0.5619, 0.9346, 0.6071], ["N", 0.9114, 0.8864, 0.2051], ["N", 0.218, 0.3774, 0.8654], ["Al", 0.1645, 0.7479, 0.7485], ["Si", 0.8057, 0.1196, 0.3483], ["N", 0.0574, 0.1807, 0.5412], ["N", 0.1065, 0.9705, 0.9642], ["N", 0.4538, 0.4738, 0.8009], ["N", 0.2824, 0.1945, 0.6571], ["Al", 0.2275, 0.0639, 0.317], ["N", 0.0511, 0.4868, 0.931], ["Si", 0.5437, 0.57, 0.86], ["N", 0.2548, 0.7973, 0.6224], ["N", 0.6712, 0.0884, 0.8833], ["N", 0.2374, 0.3825, 0.1234], ["Si", 0.6222, 0.0512, 0.0149], ["N", 0.5025, 0.0916, 0.0784], ["Si", 0.5841, 0.7559, 0.3965], ["N", 0.1403, 0.9745, 0.2313], ["Si", 0.0616, 0.3531, 0.8675], ["Al", 0.0909, 0.1264, 0.016], ["N", 0.6474, 0.3352, 0.8437], ["N", 0.8939, 0.627, 0.1431], ["Al", 0.9111, 0.1527, 0.8356], ["Al", 0.4586, 0.1414, 0.2234], ["Si", 0.1848, 0.525, 0.8899], ["N", 0.0577, 0.3386, 0.7255], ["N", 0.4517, 0.46, 0.3838], ["N", 0.8096, 0.1605, 0.4896], ["N", 0.4663, 0.0304, 0.3334], ["Al", 0.9427, 0.5109, 0.4606], ["Al", 0.5157, 0.3958, 0.0619], ["N", 0.9583, 0.4161, 0.1765], ["N", 0.6947, 0.8512, 0.857], ["Al", 0.9831, 0.8823, 0.9031], ["Si", 0.4013, 0.281, 0.615], ["N", 0.989, 0.1289, 0.1414], ["Si", 0.5954, 0.7615, 0.805], ["N", 0.4104, 0.6446, 0.6146], ["Si", 0.002, 0.951, 0.703], ["Si", 0.7016, 0.4022, 0.9562], ["N", 0.7051, 0.0354, 0.3041], ["Al", 0.3851, 0.1261, 0.9774], ["Al", 0.2755, 0.3064, 0.9903], ["Al", 0.3798, 0.7738, 0.7273], ["N", 0.323, 0.8048, 0.4163], ["N", 0.6746, 0.7216, 0.058], ["N", 0.5877, 0.8824, 0.4735], ["N", 0.9065, 0.3854, 0.5285], ["Si", 0.7376, 0.9791, 0.8083], ["N", 0.0278, 0.8232, 0.7619], ["N", 0.8284, 0.5315, 0.3636], ["N", 0.6383, 0.5554, 0.2446], ["Al", 0.2997, 0.9125, 0.5258], ["Si", 0.9622, 0.0917, 0.4869], ["N", 0.4927, 0.2376, 0.7243], ["Al", 0.3468, 0.5327, 0.7053], ["Si", 0.3051, 0.7013, 0.5198], ["N", 0.5506, 0.2639, 0.2729], ["N", 0.2405, 0.1629, 0.0202], ["Si", 0.4915, 0.5429, 0.273], ["Si", 0.4994, 0.3406, 0.8359], ["N", 0.5329, 0.8215, 0.6899], ["Si", 0.6766, 0.2869, 0.2115], ["N", 0.5978, 0.5073, 0.9795], ["N", 0.6327, 0.629, 0.7561], ["N", 0.2732, 0.8167, 0.8453], ["N", 0.0035, 0.2322, 0.9265], ["N", 0.3065, 0.189, 0.2673], ["N", 0.2565, 0.5956, 0.0082], ["N", 0.4775, 0.6909, 0.2904], ["N", 0.6339, 0.644, 0.4706], ["Al", 0.2233, 0.9705, 0.8469], ["Al", 0.3477, 0.7466, 0.9602], ["Al", 0.9343, 0.2666, 0.1816], ["N", 0.2393, 0.5864, 0.4668], ["Si", 0.9393, 0.768, 0.1175], ["N", 0.3013, 0.7993, 0.1121], ["N", 0.322, 0.4037, 0.6164], ["Si", 0.1967, 0.691, 0.1109], ["N", 0.2465, 0.0522, 0.474], ["N", 0.4377, 0.0119, 0.5946], ["N", 0.942, 0.0653, 0.35], ["N", 0.8255, 0.1958, 0.7104], ["N", 0.0817, 0.7644, 0.0974], ["Al", 0.7373, 0.5822, 0.0634], ["Al", 0.3176, 0.4514, 0.4657], ["N", 0.6419, 0.8305, 0.2795], ["Si", 0.9263, 0.5367, 0.2544], ["Al", 0.2099, 0.3321, 0.7109], ["Si", 0.8006, 0.0841, 0.6158], ["Al", 0.4101, 0.0997, 0.4628], ["Si", 0.7423, 0.8289, 0.9932]]}, "run_times": ["r²SCAN and HSE06 on the channel in our DFT code, 2 runs (3 to 12 atoms): 17 to 235 s each on 16 vCPUs (AMD EPYC, Intel Xeon).", "melt, quench and vibrations of the glass with PET-MAD, 6 runs (130 atoms): 1,259 to 3,785 s each on 4 vCPUs (AMD EPYC, Intel Xeon).", "r²SCAN relaxation of the glass in our DFT code, 5 runs (130 atoms): 117 to 394 s each on 16 vCPUs (AMD EPYC, Intel Xeon).", "levels of the glass in our DFT code, once with HSE06 and twice with dielectric-dependent PBE0, 5 runs (130 atoms): 137 to 277 s each on 16 vCPUs (AMD EPYC, Intel Xeon).", "r²SCAN relaxation of the glass in our DFT code, with no result: 255 s on 16 vCPUs (Intel Xeon).", "melt and quench of the film with PET-MAD, 16 runs (197 atoms): 2,802 to 4,890 s each on 4 vCPUs (AMD EPYC).", "relaxation of the sheet on the film with PET-MAD and D3, 16 runs (233 atoms): 451 to 1,094 s each on 4 vCPUs (AMD EPYC).", "r²SCAN+rVV10 relaxation of the stack in our DFT code, 16 runs (233 atoms): 116 to 344 s each on 16 vCPUs (AMD EPYC, Intel Xeon)."]}